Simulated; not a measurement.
{"material": "amorphous Al₀.₅Hf₀.₅O₁.₅N₀.₁₇ on GaP", "family": "amorphous insulators on silicon, germanium and other cubic channels", "design": {"channel": "GaP", "host": "Hf", "guest": "Al", "share": 0.5, "nitrogen": 0.1}, "what": "one periodic stack of amorphous Al₀.₅Hf₀.₅O₁.₅N₀.₁₇ and GaP(001), with two interfaces", "formula": "Al24Ga48Hf24N10O81P40", "method": "A stack is periodic, with two abrupt interfaces on GaP(001), and has no native oxide, interlayer, hydrogen or fixed charge. Both of the channel's faces end in Ga. The insulator has just enough extra anions to take the electrons of the faces' cut bonds. The insulator was melted and quenched between the faces by the learned potential PET-MAD, with every mass set to 25 u, under restraints that keep the channel whole, its back bonds free of anions, the anions apart and the film unpolarised. Then r²SCAN relaxed it for up to about eight steps at one k-point, with the channel's inner planes held, and lined up the two sides by the potentials at their atoms. The insulator's edges are medians over 6 cells of the glass alone, which PET-MAD quenched and r²SCAN relaxed. They are from PBE0 with 1/ε∞ of exact exchange, in one snapshot of PET-MAD's zero-point and 300 K vibrations. The channel's edges are HSE06's at r²SCAN's lattice, with the valence edge raised as spin–orbit coupling raises r²SCAN's. The code is our DFT code, but for the channel's lattice and spin–orbit shift and the glass's ε∞, which are VASP's.", "check_against_measurements": {"summary": "This method failed its check, against internal photoemission from one group on 12 channels and photoemission from seven groups on silicon. Between channels, a change in the insulator's conduction edge over the channel's valence edge was 0.68 eV off (root mean square), where 0.5 was allowed and predicting no change gives 0.70. A change of insulator was 0.69 eV off for electrons, against 0.64, and 0.87 for holes, against 0.92. Without silica, both were about twice as far off as predicting no change. Against internal photoemission, the conduction edges of insulators other than silica lay 0.5 eV too low on silicon, on average, and 0.5 eV too high on germanium. Barriers for holes were 0.7 eV too high on average, and Al₂O₃'s and HfO₂'s on silicon 0.9 to 2.3 eV too high. Nine of the alloy channels weren't compared, SiGe among them. The channel's gap, which the barrier for electrons subtracts, is unchecked, as are the density, the permittivity and the bonds.", "properties": {}}, "caveats": ["The potential feels no long-range field, and it sets where the ions near the interface end up, and so the interface's dipole. Melting eight pairs again in r²SCAN moved their mean barriers by up to 0.7 eV, and the standard errors leave that out.", "A stack has a gap if r²SCAN gives it over 0.3 eV at its one k-point. The others are averaged in, and the mean is unsound if they are the majority.", "By our own rule, a cell is partly crystallised if its cations' strongest Bragg peak is over half a perfect crystal's. Glassy ones have 0.15 to 0.4 of it, and some lie between.", "The hybrid's gaps of these glasses can miss those of real films by about 2 eV either way. Silica's is 9.9 eV against a measured 8.9 (Afanas'ev and Stesmans, 2000)."], "against_photoemission": "This very pair wasn't compared. In the check's Al₂O₃ on GaP, the insulator's conduction edge over the channel's valence edge is 0.21 eV below one group's measured value, and the barrier for holes is 1.27 eV above what follows from that group's gap of the insulator. Nitrogen moves the valence edge, and this design may miss by another amount.", "this_stack": {"electron_barrier_ev": 1.434, "hole_barrier_ev": 2.077, "r2scan_gap_at_one_k_point_ev": 2.047}, "mean_of_all_stacks": {"electron_barrier_ev": 1.646, "hole_barrier_ev": 1.864, "percent_with_a_gap": 100.0}, "partly_crystallised": false, "strongest_bragg_peak_of_the_cations": 0.247, "mean_atom_of_the_channel_faces": {"bonds_to_insulator_anions": 2.188, "bonds_to_insulator_cations": 0.125, "bonds_along_the_face": 0.0, "share_with_under_four_bonds": 0.062}, "largest_force_left_ev_angstrom": 0.128, "quench_ps": 13.8, "structure_from_learned_potential": {"lattice_angstrom": [[10.9, 0.0, 0.0], [0.0, 10.9, 0.0], [0.0, 0.0, 30.122]], "sites_fractional": [["Ga", 0.007, 0.9956, 0.452], ["Ga", 0.2465, 0.2311, 0.4604], ["Ga", 0.0142, 0.5189, 0.4441], ["Ga", 0.257, 0.765, 0.4592], ["Ga", 0.4611, 0.9908, 0.4551], ["Ga", 0.7999, 0.2744, 0.4575], ["Ga", 0.5101, 0.4948, 0.4559], ["Ga", 0.774, 0.7686, 0.4501], ["P", 0.1359, 0.372, 0.4096], ["P", 0.3689, 0.1283, 0.4065], ["P", 0.1286, 0.8695, 0.4065], ["P", 0.3867, 0.6333, 0.4109], ["P", 0.6369, 0.3685, 0.4125], ["P", 0.8859, 0.1304, 0.4075], ["P", 0.6185, 0.8788, 0.4103], ["P", 0.876, 0.6312, 0.4029], ["Ga", 0.0071, 0.2543, 0.3621], ["Ga", 0.2482, 0.0001, 0.3616], ["Ga", 0.0049, 0.7534, 0.3595], ["Ga", 0.2586, 0.5053, 0.3647], ["Ga", 0.5046, 0.2501, 0.3637], ["Ga", 0.7495, 0.0049, 0.3638], ["Ga", 0.5018, 0.7524, 0.3621], ["Ga", 0.7468, 0.4972, 0.3622], ["P", 0.125, 0.125, 0.3166], ["P", 0.375, 0.375, 0.3166], ["P", 0.125, 0.625, 0.3166], ["P", 0.375, 0.875, 0.3166], ["P", 0.625, 0.125, 0.3166], ["P", 0.875, 0.375, 0.3166], ["P", 0.625, 0.625, 0.3166], ["P", 0.875, 0.875, 0.3166], ["Ga", 0.0, 0.0, 0.2714], ["Ga", 0.25, 0.25, 0.2714], ["Ga", 0.0, 0.5, 0.2714], ["Ga", 0.25, 0.75, 0.2714], ["Ga", 0.5, 0.0, 0.2714], ["Ga", 0.75, 0.25, 0.2714], ["Ga", 0.5, 0.5, 0.2714], ["Ga", 0.75, 0.75, 0.2714], ["P", 0.125, 0.375, 0.2262], ["P", 0.375, 0.125, 0.2262], ["P", 0.125, 0.875, 0.2262], ["P", 0.375, 0.625, 0.2262], ["P", 0.625, 0.375, 0.2262], ["P", 0.875, 0.125, 0.2262], ["P", 0.625, 0.875, 0.2262], ["P", 0.875, 0.625, 0.2262], ["Ga", 0.0, 0.25, 0.1809], ["Ga", 0.25, 0.0, 0.1809], ["Ga", 0.0, 0.75, 0.1809], ["Ga", 0.25, 0.5, 0.1809], ["Ga", 0.5, 0.25, 0.1809], ["Ga", 0.75, 0.0, 0.1809], ["Ga", 0.5, 0.75, 0.1809], ["Ga", 0.75, 0.5, 0.1809], ["P", 0.125, 0.125, 0.1357], ["P", 0.375, 0.375, 0.1357], ["P", 0.125, 0.625, 0.1357], ["P", 0.375, 0.875, 0.1357], ["P", 0.625, 0.125, 0.1357], ["P", 0.875, 0.375, 0.1357], ["P", 0.625, 0.625, 0.1357], ["P", 0.875, 0.875, 0.1357], ["Ga", 0.9979, 0.998, 0.0896], ["Ga", 0.2511, 0.252, 0.0915], ["Ga", 0.9937, 0.5077, 0.0909], ["Ga", 0.2535, 0.7461, 0.0904], ["Ga", 0.5004, 0.0022, 0.0904], ["Ga", 0.7515, 0.2505, 0.0891], ["Ga", 0.5084, 0.4938, 0.0876], ["Ga", 0.7491, 0.751, 0.0883], ["P", 0.1389, 0.3969, 0.0494], ["P", 0.3596, 0.1165, 0.0454], ["P", 0.1075, 0.8512, 0.0478], ["P", 0.3957, 0.6374, 0.0413], ["P", 0.6168, 0.3544, 0.0415], ["P", 0.8973, 0.1415, 0.0421], ["P", 0.6325, 0.8882, 0.0438], ["P", 0.8697, 0.6212, 0.0398], ["Ga", 0.0292, 0.2859, 0.9989], ["Ga", 0.2307, 0.9786, 0.0072], ["Ga", 0.0119, 0.7199, 0.991], ["Ga", 0.235, 0.5458, 0.0047], ["Ga", 0.4698, 0.2039, 0.9878], ["Ga", 0.7531, 0.0356, 0.0017], ["Ga", 0.4865, 0.798, 0.9936], ["Ga", 0.7666, 0.4611, 0.0018], ["O", 0.3419, 0.7262, 0.8892], ["Al", 0.0337, 0.6266, 0.5945], ["O", 0.905, 0.4142, 0.4846], ["Al", 0.5521, 0.3735, 0.6036], ["N", 0.3324, 0.0604, 0.6649], ["Al", 0.5064, 0.7178, 0.8971], ["O", 0.1888, 0.6172, 0.5832], ["Hf", 0.2632, 0.5414, 0.517], ["O", 0.7836, 0.9476, 0.7249], ["O", 0.1691, 0.8764, 0.8968], ["O", 0.6519, 0.0993, 0.5703], ["Al", 0.8641, 0.3727, 0.9182], ["Hf", 0.9077, 0.0428, 0.6838], ["O", 0.3608, 0.4614, 0.5701], ["Al", 0.7869, 0.2244, 0.5715], ["Hf", 0.5702, 0.4114, 0.9072], ["Al", 0.2555, 0.5275, 0.8207], ["O", 0.7392, 0.6627, 0.586], ["N", 0.5479, 0.8325, 0.9373], ["Hf", 0.9478, 0.5703, 0.8138], ["O", 0.6209, 0.9654, 0.6464], ["O", 0.1121, 0.4936, 0.7981], ["Hf", 0.2072, 0.0786, 0.7156], ["O", 0.7819, 0.186, 0.5091], ["Hf", 0.9877, 0.8251, 0.8786], ["Hf", 0.7266, 0.0595, 0.7743], ["O", 0.9516, 0.7758, 0.9387], ["Hf", 0.0586, 0.169, 0.6056], ["Al", 0.6037, 0.6763, 0.6176], ["O", 0.7004, 0.7211, 0.6623], ["O", 0.483, 0.6108, 0.738], ["O", 0.5835, 0.4081, 0.7563], ["Al", 0.9213, 0.8373, 0.5301], ["O", 0.9665, 0.643, 0.6504], ["O", 0.1221, 0.115, 0.4751], ["O", 0.4601, 0.2581, 0.5761], ["O", 0.4832, 0.3241, 0.656], ["O", 0.4543, 0.8209, 0.6917], ["O", 0.0456, 0.958, 0.7237], ["N", 0.3209, 0.5703, 0.6797], ["Al", 0.0552, 0.8199, 0.7539], ["O", 0.2385, 0.4669, 0.8781], ["Hf", 0.4646, 0.3107, 0.8021], ["N", 0.8555, 0.1322, 0.6229], ["O", 0.8567, 0.8993, 0.6442], ["O", 0.3186, 0.852, 0.9774], ["O", 0.8366, 0.7013, 0.5039], ["Hf", 0.0814, 0.1162, 0.9154], ["Al", 0.004, 0.3891, 0.5324], ["Al", 0.3016, 0.3057, 0.5596], ["O", 0.3037, 0.6757, 0.7977], ["O", 0.346, 0.7086, 0.5139], ["Hf", 0.2857, 0.3088, 0.9154], ["O", 0.9604, 0.4752, 0.8861], ["Al", 0.2461, 0.7712, 0.9342], ["O", 0.9591, 0.0074, 0.8779], ["Hf", 0.7403, 0.3478, 0.8119], ["O", 0.7023, 0.3685, 0.5773], ["Al", 0.8473, 0.7452, 0.6274], ["O", 0.1495, 0.7308, 0.7159], ["O", 0.4196, 0.9842, 0.5695], ["O", 0.5625, 0.9798, 0.7558], ["Hf", 0.1685, 0.3699, 0.747], ["O", 0.1295, 0.6116, 0.4773], ["O", 0.5392, 0.53, 0.6218], ["O", 0.7726, 0.9985, 0.9391], ["O", 0.8024, 0.9269, 0.5585], ["Hf", 0.4466, 0.9356, 0.6356], ["O", 0.5418, 0.1024, 0.4921], ["O", 0.3676, 0.4284, 0.4809], ["O", 0.8438, 0.9187, 0.4742], ["O", 0.7246, 0.4521, 0.9405], ["Al", 0.9488, 0.2225, 0.7749], ["O", 0.9165, 0.2121, 0.9142], ["N", 0.3353, 0.4279, 0.7798], ["O", 0.6235, 0.5395, 0.4993], ["Al", 0.1034, 0.5438, 0.9023], ["O", 0.7391, 0.305, 0.8772], ["Hf", 0.7692, 0.5498, 0.5359], ["N", 0.1369, 0.2821, 0.9497], ["O", 0.9517, 0.2683, 0.5632], ["O", 0.6024, 0.1012, 0.9779], ["Al", 0.4193, 0.9929, 0.7804], ["O", 0.0742, 0.1313, 0.6712], ["Al", 0.6085, 0.9839, 0.9349], ["Hf", 0.795, 0.1013, 0.8805], ["Al", 0.4369, 0.8326, 0.5402], ["Al", 0.0335, 0.6149, 0.7038], ["O", 0.9135, 0.3765, 0.7874], ["Al", 0.1875, 0.0184, 0.5175], ["Hf", 0.5933, 0.5931, 0.7904], ["O", 0.1357, 0.0462, 0.5716], ["O", 0.3947, 0.9306, 0.8358], ["Hf", 0.6423, 0.8333, 0.7121], ["O", 0.8627, 0.7315, 0.8422], ["O", 0.9614, 0.762, 0.5801], ["O", 0.8512, 0.1638, 0.7336], ["O", 0.5085, 0.5692, 0.9169], ["N", 0.6822, 0.7425, 0.7671], ["O", 0.1634, 0.3779, 0.5291], ["O", 0.0869, 0.8549, 0.8099], ["Al", 0.3445, 0.2277, 0.6536], ["O", 0.3906, 0.1401, 0.8016], ["O", 0.9088, 0.3876, 0.9769], ["Hf", 0.2509, 0.8145, 0.8371], ["O", 0.5736, 0.8685, 0.5111], ["O", 0.292, 0.9299, 0.7529], ["O", 0.9623, 0.6761, 0.7554], ["O", 0.0591, 0.9052, 0.5062], ["O", 0.7471, 0.9548, 0.8294], ["O", 0.5898, 0.7175, 0.8464], ["O", 0.7656, 0.5324, 0.8081], ["Hf", 0.3346, 0.7144, 0.7247], ["Hf", 0.4096, 0.0937, 0.8727], ["N", 0.2988, 0.2808, 0.7097], ["O", 0.8509, 0.1672, 0.8175], ["Hf", 0.7006, 0.0057, 0.5104], ["O", 0.2288, 0.266, 0.6111], ["O", 0.5705, 0.4426, 0.8383], ["O", 0.5939, 0.0717, 0.8853], ["O", 0.3791, 0.1284, 0.9369], ["O", 0.1029, 0.2005, 0.7632], ["O", 0.0689, 0.4621, 0.7056], ["O", 0.0943, 0.6626, 0.8607], ["O", 0.4413, 0.3502, 0.9542], ["O", 0.4421, 0.2807, 0.8697], ["O", 0.627, 0.2069, 0.7941], ["Hf", 0.4319, 0.4355, 0.7103], ["Al", 0.751, 0.0007, 0.6099], ["Hf", 0.3535, 0.5995, 0.6152], ["N", 0.4587, 0.7573, 0.5992], ["Al", 0.4769, 0.1234, 0.5455], ["O", 0.3113, 0.1771, 0.5197], ["O", 0.3205, 0.9255, 0.4902], ["N", 0.1549, 0.6286, 0.9568], ["Al", 0.722, 0.7949, 0.8229], ["O", 0.1122, 0.0306, 0.9693], ["O", 0.9529, 0.5171, 0.5623], ["O", 0.2236, 0.1629, 0.8752]]}, "structure_after_r2scan": {"lattice_angstrom": [[10.9, 0.0, 0.0], [0.0, 10.9, 0.0], [0.0, 0.0, 30.122]], "sites_fractional": [["Ga", 0.9973, 0.992, 0.4518], ["Ga", 0.2363, 0.223, 0.4593], ["Ga", 0.0084, 0.5178, 0.4447], ["Ga", 0.2465, 0.762, 0.4594], ["Ga", 0.4552, 0.984, 0.4563], ["Ga", 0.792, 0.2759, 0.4577], ["Ga", 0.5033, 0.4979, 0.4559], ["Ga", 0.7672, 0.7676, 0.4502], ["P", 0.1317, 0.3702, 0.4102], ["P", 0.3656, 0.1236, 0.4068], ["P", 0.1221, 0.8685, 0.4064], ["P", 0.3813, 0.6347, 0.4106], ["P", 0.6311, 0.3696, 0.4125], ["P", 0.88, 0.1313, 0.4076], ["P", 0.6139, 0.877, 0.41], ["P", 0.8717, 0.6307, 0.4031], ["Ga", 0.0047, 0.2527, 0.3621], ["Ga", 0.2456, 0.9974, 0.3616], ["Ga", 0.0018, 0.7504, 0.3594], ["Ga", 0.2562, 0.5033, 0.365], ["Ga", 0.502, 0.2478, 0.3642], ["Ga", 0.7473, 0.0037, 0.364], ["Ga", 0.4995, 0.7505, 0.3618], ["Ga", 0.7446, 0.4955, 0.3623], ["P", 0.125, 0.125, 0.3166], ["P", 0.375, 0.375, 0.3166], ["P", 0.125, 0.625, 0.3166], ["P", 0.375, 0.875, 0.3166], ["P", 0.625, 0.125, 0.3166], ["P", 0.875, 0.375, 0.3166], ["P", 0.625, 0.625, 0.3166], ["P", 0.875, 0.875, 0.3166], ["Ga", 0.0, 0.0, 0.2714], ["Ga", 0.25, 0.25, 0.2714], ["Ga", 0.0, 0.5, 0.2714], ["Ga", 0.25, 0.75, 0.2714], ["Ga", 0.5, 0.0, 0.2714], ["Ga", 0.75, 0.25, 0.2714], ["Ga", 0.5, 0.5, 0.2714], ["Ga", 0.75, 0.75, 0.2714], ["P", 0.125, 0.375, 0.2262], ["P", 0.375, 0.125, 0.2262], ["P", 0.125, 0.875, 0.2262], ["P", 0.375, 0.625, 0.2262], ["P", 0.625, 0.375, 0.2262], ["P", 0.875, 0.125, 0.2262], ["P", 0.625, 0.875, 0.2262], ["P", 0.875, 0.625, 0.2262], ["Ga", 0.0, 0.25, 0.1809], ["Ga", 0.25, 0.0, 0.1809], ["Ga", 0.0, 0.75, 0.1809], ["Ga", 0.25, 0.5, 0.1809], ["Ga", 0.5, 0.25, 0.1809], ["Ga", 0.75, 0.0, 0.1809], ["Ga", 0.5, 0.75, 0.1809], ["Ga", 0.75, 0.5, 0.1809], ["P", 0.125, 0.125, 0.1357], ["P", 0.375, 0.375, 0.1357], ["P", 0.125, 0.625, 0.1357], ["P", 0.375, 0.875, 0.1357], ["P", 0.625, 0.125, 0.1357], ["P", 0.875, 0.375, 0.1357], ["P", 0.625, 0.625, 0.1357], ["P", 0.875, 0.875, 0.1357], ["Ga", 0.9966, 0.9983, 0.0896], ["Ga", 0.2499, 0.2523, 0.0917], ["Ga", 0.9933, 0.5068, 0.0911], ["Ga", 0.2523, 0.7463, 0.0902], ["Ga", 0.4994, 0.0021, 0.0901], ["Ga", 0.7498, 0.2506, 0.0887], ["Ga", 0.5064, 0.4942, 0.0878], ["Ga", 0.7482, 0.7508, 0.0887], ["P", 0.1352, 0.3935, 0.0491], ["P", 0.3551, 0.1144, 0.0455], ["P", 0.103, 0.8483, 0.0481], ["P", 0.3915, 0.6357, 0.041], ["P", 0.6108, 0.3527, 0.0415], ["P", 0.8928, 0.1398, 0.0417], ["P", 0.6289, 0.8844, 0.0437], ["P", 0.8653, 0.6183, 0.0406], ["Ga", 0.0218, 0.2839, 0.9985], ["Ga", 0.2249, 0.9771, 0.0072], ["Ga", 0.0058, 0.7161, 0.9919], ["Ga", 0.2302, 0.5423, 0.0046], ["Ga", 0.4631, 0.2023, 0.9876], ["Ga", 0.7465, 0.0321, 0.0018], ["Ga", 0.4799, 0.7953, 0.9936], ["Ga", 0.76, 0.4601, 0.0019], ["O", 0.3312, 0.7244, 0.8901], ["Al", 0.0227, 0.6266, 0.5953], ["O", 0.8964, 0.4148, 0.4851], ["Al", 0.537, 0.3739, 0.6029], ["N", 0.3199, 0.0602, 0.666], ["Al", 0.4956, 0.7156, 0.8967], ["O", 0.1777, 0.6176, 0.5837], ["Hf", 0.2552, 0.5401, 0.5175], ["O", 0.7653, 0.9478, 0.7239], ["O", 0.1557, 0.8728, 0.8985], ["O", 0.6416, 0.0991, 0.5698], ["Al", 0.8546, 0.3698, 0.9188], ["Hf", 0.8932, 0.0417, 0.6839], ["O", 0.349, 0.4586, 0.571], ["Al", 0.7745, 0.2246, 0.5719], ["Hf", 0.561, 0.4099, 0.9073], ["Al", 0.2462, 0.525, 0.8207], ["O", 0.7275, 0.6632, 0.5859], ["N", 0.5399, 0.8298, 0.9372], ["Hf", 0.9372, 0.5682, 0.8151], ["O", 0.6075, 0.9663, 0.6452], ["O", 0.1019, 0.497, 0.7984], ["Hf", 0.1924, 0.0764, 0.7158], ["O", 0.7717, 0.1863, 0.5087], ["Hf", 0.9736, 0.8214, 0.8809], ["Hf", 0.7124, 0.0557, 0.7746], ["O", 0.939, 0.7739, 0.941], ["Hf", 0.0455, 0.1659, 0.6053], ["Al", 0.592, 0.676, 0.6174], ["O", 0.6873, 0.7197, 0.6626], ["O", 0.4678, 0.6112, 0.739], ["O", 0.567, 0.4072, 0.7549], ["Al", 0.9107, 0.8365, 0.5303], ["O", 0.9543, 0.6431, 0.6509], ["O", 0.1128, 0.1095, 0.4742], ["O", 0.4486, 0.2575, 0.5748], ["O", 0.4646, 0.3255, 0.6552], ["O", 0.4402, 0.821, 0.6914], ["O", 0.0295, 0.9561, 0.7249], ["N", 0.3076, 0.5718, 0.68], ["Al", 0.0423, 0.8183, 0.7549], ["O", 0.2277, 0.4656, 0.8781], ["Hf", 0.4545, 0.3087, 0.8017], ["N", 0.8428, 0.1328, 0.623], ["O", 0.8436, 0.8981, 0.6439], ["O", 0.3114, 0.8493, 0.978], ["O", 0.8289, 0.7014, 0.5039], ["Hf", 0.0724, 0.1137, 0.9161], ["Al", 0.9942, 0.3884, 0.5332], ["Al", 0.289, 0.303, 0.5595], ["O", 0.2909, 0.6746, 0.7986], ["O", 0.3371, 0.7067, 0.5145], ["Hf", 0.2769, 0.3065, 0.9147], ["O", 0.9501, 0.4725, 0.8865], ["Al", 0.2363, 0.7688, 0.9352], ["O", 0.9496, 0.0049, 0.8789], ["Hf", 0.7317, 0.3445, 0.8125], ["O", 0.6888, 0.3683, 0.5771], ["Al", 0.8346, 0.7443, 0.6274], ["O", 0.1357, 0.7302, 0.7164], ["O", 0.4074, 0.9838, 0.5693], ["O", 0.5482, 0.9753, 0.7572], ["Hf", 0.1518, 0.3678, 0.7481], ["O", 0.1226, 0.6116, 0.4771], ["O", 0.5274, 0.53, 0.6212], ["O", 0.7637, 0.9946, 0.9393], ["O", 0.7915, 0.9264, 0.5582], ["Hf", 0.4341, 0.9365, 0.6356], ["O", 0.5316, 0.1024, 0.4918], ["O", 0.3624, 0.4331, 0.4814], ["O", 0.8343, 0.9196, 0.474], ["O", 0.7152, 0.4494, 0.9409], ["Al", 0.9371, 0.2157, 0.7758], ["O", 0.9063, 0.2095, 0.9154], ["N", 0.3227, 0.4244, 0.7797], ["O", 0.6171, 0.5427, 0.4986], ["Al", 0.0932, 0.5409, 0.903], ["O", 0.7295, 0.3025, 0.878], ["Hf", 0.7607, 0.5495, 0.536], ["N", 0.1284, 0.2823, 0.9494], ["O", 0.9401, 0.2679, 0.5634], ["O", 0.5948, 0.0976, 0.9786], ["Al", 0.4042, 0.9896, 0.7809], ["O", 0.061, 0.1241, 0.6703], ["Al", 0.5991, 0.9819, 0.9353], ["Hf", 0.7862, 0.0984, 0.8814], ["Al", 0.4259, 0.8321, 0.5404], ["Al", 0.0195, 0.6149, 0.7046], ["O", 0.9078, 0.3698, 0.7894], ["Al", 0.1765, 0.0141, 0.5173], ["Hf", 0.583, 0.5898, 0.7898], ["O", 0.1221, 0.0432, 0.5711], ["O", 0.3795, 0.9291, 0.8364], ["Hf", 0.6273, 0.8296, 0.7129], ["O", 0.8497, 0.7267, 0.8441], ["O", 0.9498, 0.7609, 0.5803], ["O", 0.8384, 0.1615, 0.7342], ["O", 0.4988, 0.5669, 0.9167], ["N", 0.6721, 0.7394, 0.7673], ["O", 0.1531, 0.3777, 0.5293], ["O", 0.0735, 0.8524, 0.8109], ["Al", 0.3286, 0.2271, 0.6541], ["O", 0.381, 0.1379, 0.8015], ["O", 0.9005, 0.386, 0.9773], ["Hf", 0.2364, 0.812, 0.8386], ["O", 0.5602, 0.8713, 0.5099], ["O", 0.2783, 0.9267, 0.7526], ["O", 0.9494, 0.6751, 0.7563], ["O", 0.0494, 0.9002, 0.506], ["O", 0.7351, 0.9503, 0.8294], ["O", 0.5782, 0.713, 0.846], ["O", 0.7569, 0.5279, 0.8054], ["Hf", 0.3214, 0.7157, 0.7255], ["Hf", 0.4023, 0.0916, 0.8728], ["N", 0.2808, 0.2806, 0.7099], ["O", 0.8384, 0.1612, 0.8179], ["Hf", 0.6917, 0.0079, 0.5102], ["O", 0.2151, 0.2626, 0.6108], ["O", 0.564, 0.4389, 0.838], ["O", 0.5856, 0.0696, 0.8855], ["O", 0.3737, 0.1254, 0.9369], ["O", 0.0906, 0.1961, 0.7635], ["O", 0.0538, 0.4619, 0.7071], ["O", 0.0814, 0.6621, 0.8627], ["O", 0.4313, 0.3486, 0.9542], ["O", 0.4331, 0.2792, 0.8693], ["O", 0.6169, 0.2064, 0.7932], ["Hf", 0.4144, 0.4354, 0.7104], ["Al", 0.7392, 0.0002, 0.6095], ["Hf", 0.3416, 0.5989, 0.6156], ["N", 0.4468, 0.7572, 0.5991], ["Al", 0.4647, 0.1226, 0.5448], ["O", 0.2992, 0.1748, 0.5192], ["O", 0.3098, 0.9229, 0.49], ["N", 0.1455, 0.6259, 0.9577], ["Al", 0.7109, 0.7906, 0.8233], ["O", 0.1041, 0.0313, 0.9704], ["O", 0.943, 0.5166, 0.5629], ["O", 0.2152, 0.1589, 0.8763]]}, "definitions": "The barrier for holes is the channel's valence edge less the insulator's, and that for electrons is the insulator's conduction edge less the channel's. By our own rule, the glass's valence edge passes over one filled level for every 20 anions, which in oxides usually puts it 0.2 to 0.7 eV under the highest, and with nitrogen can put it further. Its conduction edge passes over up to as many empty levels that are spread over fewer than ten atoms.", "run_times": ["r²SCAN and HSE06 on the channel's crystal in our DFT code (8 atoms): 15 s on 16 vCPUs (AMD EPYC).", "melt, quench and vibrations of the glass with PET-MAD, 6 runs (112 atoms): 1,191 to 1,265 s each on 4 vCPUs (Intel Xeon).", "r²SCAN relaxation of the glass in our DFT code, 6 runs (112 atoms): 150 to 450 s each on 16 vCPUs (AMD EPYC).", "levels of the glass in our DFT code, once with HSE06 and twice with dielectric-dependent PBE0, 6 runs (112 atoms): 351 to 1,227 s each on 16 vCPUs (AMD EPYC, Intel Xeon).", "melt and quench of the insulator on the channel with PET-MAD, 10 runs (227 atoms): 668 to 1,456 s each on 16 vCPUs (AMD EPYC, Intel Xeon).", "r²SCAN relaxation of the stack in our DFT code, 10 runs (227 atoms): 194 to 784 s each on 16 vCPUs (AMD EPYC, Intel Xeon)."]}